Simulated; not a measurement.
{"formula": "EuVO4", "space_group": "I4_1/amd", "property": "Bader charges", "method": {"name": "r²SCAN, with Bader's analysis of the density", "program": "our DFT code", "known_error": "In our tests on over 100 crystals, our DFT code's and VASP's mean charges of an element differed by 0.01 e in the median, and by about 0.3 e at most, in perchlorates, where our DFT code's match a calculation with all the electrons."}, "notes": ["A Bader charge is not an oxidation state: in a salt it's usually smaller, and in an alloy it also counts how the atoms share the space.", "Our own script averages the atoms' charges, and gives any maximum of the density on a bond between two like atoms of a non-metal or metalloid to those atoms.", "The remaining notes are on the crystal's structure and ground state.", "r²SCAN puts Eu's filled 4f levels too high, which narrows the gap of a compound of divalent Eu or closes it, and its volume can be 5% too small. It also binds trivalent Eu too weakly, by about 0.6 eV for each Eu atom beyond its usual error, in our test against measurement.", "Beside the open 4f shell of trivalent Ce, Eu or Yb, the gap in r²SCAN usually opens at the 4f levels, and was 4 to 8 times too narrow in our tests on five oxides.", "r²SCAN can choose the wrong magnetic order, or give one to a crystal that really has none."], "caution": "The crystal's structure or ground state is in some doubt; see the notes after the results.", "values": {"mean_charges_e": {"Eu": 2.21, "V": 2.26, "O": -1.12}, "mean_basin_volumes_Å3": {"Eu": 14.5, "V": 7.5, "O": 15.4}}, "structure": {"origin_choice": 2, "cell": {"a": 7.247, "c": 6.36}, "sites": [["Eu", "4a", 0, 0.75, 0.125], ["V", "4b", 0, 0.25, 0.375], ["O", "16h", 0, 0.0685, 0.2036]], "relaxed_in": "r²SCAN", "starting_structure": "a calculated one from the Materials Project"}, "ground_state": {"method": "r²SCAN", "program": "our DFT code", "energy_above_hull_meV_per_atom": 0, "magnetic_order": "ferromagnetic", "kind_of_order_is_decided_in_this_method": false}, "notes_on_the_results": {"notes": ["The remaining notes are on the crystal's structure and ground state.", "Its Eu has a moment of about 6 μB, which marks it as trivalent, or nearly so. The real trivalent ion has no moment in its ground state, since its orbital moment, which is left out here, cancels its spin. r²SCAN also puts its one empty majority-spin 4f level at or just above the Fermi level, which closes any real gap or makes it far too narrow.", "The magnetic order is undecided, since the lowest states are too close to rank with confidence.", "The gap depends on the order: in r²SCAN and on the same k-points, another state, with opposed spins and no net moment, has a gap that is 0.17 eV wider.", "A distortion to a lower symmetry strains the crystal by up to 0.5% and shifts atoms by up to 0.02 Å, which is averaged out in the structure that is given."]}, "run_times": {"this_property": ["Our DFT code, r²SCAN single point with Bader charges (12 atoms, 6×6×6 k-mesh, spin-polarised): 59 s on 4 vCPUs (AMD EPYC)."]}}